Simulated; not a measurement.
{"formula": "Sc2Hf4Ga3N3", "space_group": "C2/c", "property": "orbital make-up of the electronic states", "method": {"name": "r²SCAN, with Löwdin's projections of the states", "program": "our DFT code", "known_error": "In our tests on 61 crystals, our DFT code and VASP agreed within 0.05 eV on a centre and 1 point on a share nine times in ten, but another choice of orbitals often changes a share by 10 to 60% of itself, and typically moves a centre by 0.1 eV, or by 0.3 for an early metal's d and 0.7 for a metal's p."}, "notes": ["Our DFT code projects the states on free atoms' orbitals, made orthogonal by Löwdin's method, and our own script averages over energy, so counts and shares are approximate.", "A shell's centre is the mean energy of the middle 80% of its filled states, over all its element's atoms, and its marks are the means around their 10% and 90% points. Its count includes its share of the bonds, so a formally empty shell has one too.", "What a shell has below the lowest energy that is counted, as in the 2s bands of N, O and F, is left out, so its count can be short.", "Energies are from the Fermi level, and states are counted down to −12 eV, or −17 for Ga 4s. A shell may have gaps between its marks, so its centre is a mean and needn't be a level. Weight in a distant band can pull a mark far out, and the centre too.", "Densities of states are of both spins, and are converged to about 5%, except beside narrow peaks and in dips. Those at the Fermi level are averaged over about 0.1 eV, so beside a steep edge they take in its tail.", "The rest of the states lies in shells that aren't named, such as most elements' outer s, or in no orbital, as between the atoms. Most metals' empty p shells aren't projected on, so their neighbours' counts and shares take in part of that weight.", "The d shell of Sc is wide enough to take in part of the neighbours' states, so its weight in the filled states and at the Fermi level can be too high.", "These states are calculated without spin–orbit coupling, which would split Hf 5d."], "values": {"filled_shells": {"Sc 3d": {"electrons_per_atom": 1.7, "centre_eV": -2.54, "lower_mark_eV": -6.0, "upper_mark_eV": -0.4}, "Hf 5d": {"electrons_per_atom": 2.7, "centre_eV": -3.09, "lower_mark_eV": -6.3, "upper_mark_eV": -0.6}, "Ga 4s": {"electrons_per_atom": 1.2, "centre_eV": -6.24, "lower_mark_eV": -8.7, "upper_mark_eV": -3.3}, "Ga 4p": {"electrons_per_atom": 2.3, "centre_eV": -2.52, "lower_mark_eV": -6.8, "upper_mark_eV": -1.0}, "N 2p": {"electrons_per_atom": 4.1, "centre_eV": -5.33, "lower_mark_eV": -6.5, "upper_mark_eV": -4.2}}, "states_at_the_fermi_level_per_eV_per_atom": 0.25, "mean_states_per_eV_per_atom_in_ranges_from_the_fermi_level": {"−1.5 to 0 eV": 0.38, "−0.3 to 0 eV": 0.26, "0 to 0.3 eV": 0.28, "0 to 1.5 eV": 0.38}, "shares_at_the_fermi_level_percent": {"Hf 5d": 51, "Sc 3d": 25, "Ga 4p": 14, "N 2p": 3, "Ga 4s": 2, "the rest": 5}, "states_at_the_fermi_level_per_eV_per_atom_of_its_element": {"Sc 3d": 0.37, "Hf 5d": 0.38, "Ga 4s": 0.019, "Ga 4p": 0.14, "N 2p": 0.028}}, "structure": {"cell": {"a": 9.689, "b": 5.596, "c": 14.121, "beta": 103.25}, "sites": [["Sc", "8f", 0.0512, 0.082, 0.9085], ["Hf", "8f", 0.1124, 0.4132, 0.0878], ["Hf", "8f", 0.2224, 0.4182, 0.4122], ["Ga", "4e", 0, 0.5617, 0.25], ["Ga", "8f", 0.178, 0.0942, 0.2508], ["N", "4c", 0.25, 0.25, 0], ["N", "8f", 0.084, 0.2516, 0.5]], "relaxed_in": "r²SCAN", "starting_structure": "a calculated one from the Open Quantum Materials Database"}, "ground_state": {"method": "r²SCAN", "program": "our DFT code", "energy_above_hull_meV_per_atom": 98, "magnetic_order": "none"}, "notes_on_the_results": {"notes": ["Within 1.5 eV of the Fermi level the density of states, per eV and atom and averaged over about 0.1 eV, is highest (0.70) at the lower end of that range. Within 1.5 eV of the Fermi level it is lowest (0.24) at +0.05 eV."]}, "run_times": {"this_property": ["Our DFT code, r²SCAN single point with density of states (24 atoms, 8×8×8 k-mesh, 14×14×14 k-mesh for the density of states): 10 min on 16 vCPUs (Intel Xeon)."]}}